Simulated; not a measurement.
{"formula": "CaScPuO6", "space_group": "P-31c", "property": "relaxed structure and formation energy", "method": {"name": "r²SCAN+U (U = 1 eV on Pu)", "program": "dft", "known_error": "On 18 oxides and halides of Np and Pu in our tests, each left out of the fit of its elements' energies, it missed measured formation enthalpies by 0.04 eV per atom on average, but, partly against estimated enthalpies, it put some halides 0.05 to 0.27 too low."}, "notes": ["A learned potential took the relaxation's first steps, and DFT finished it. No distortion of lower symmetry was looked for, except any that an order of spins or orbitals brings, so the crystal may be unstable against one.", "The values with spin–orbit coupling rest on a further run, with no atom moved and the spins started along c. All the others leave it out.", "The hull is built from a list of measured and predicted phases of these elements, in the same method. Most of those were relaxed by a learned potential and then loosely by DFT, which in a few left the potential's cell as it was.", "The energies of the metals with a U, and of O₂, F₂ and Cl₂, each have a shift that is fitted to measured formation enthalpies.", "The density takes Pu's mass number as 244.", "The formation energy is relative to fcc Ca, hcp Sc (ferromagnetic in r²SCAN, unlike the real metal; the moments lower that metal by about 40 meV per Sc atom), Pu's fitted energy and O₂'s fitted energy.", "Our list of phases has no other structure of this formula, so none was compared.", "The moments on plutonium are the spins alone, without the orbital moment, which opposes the spin and is usually as large or larger. The real moments on plutonium, and their order, may be quite different, or they may vanish.", "Plutonium has no stable isotope, so this crystal is radioactive.", "The formation energy isn't corrected for spin–orbit coupling.", "In our tests on NpO₂ and PuO₂, the gap in r²SCAN+U was 0.9 to 1.4 eV too narrow (against the measured gaps in McCleskey et al., J. Appl. Phys. 113, 013515, 2013).", "With spin–orbit coupling a gap in r²SCAN+U is usually too narrow, so it needn't be nearer the real one than the gap without.", "r²SCAN+U can choose the wrong magnetic order, or give one to a crystal that really has none."], "caution": "Some of these results are doubtful; see the notes after them.", "values": {"formation_energy_eV_per_atom": -3.004, "energy_above_hull_meV_per_atom": 84, "band_gap_eV": 2.09, "gap_is_direct": true, "least_direct_gap_eV": 2.09, "density_g_per_cm3": 5.61, "volume_Å3_per_atom": 13.99, "magnetic_order": "ferromagnetic", "kind_of_order_is_decided_in_this_method": false, "net_moment_μB_per_formula_unit": 1.0, "band_gap_with_spin_orbit_eV": 1.76, "dimensions_of_bonding": 3, "is_polar": false, "nearest_neighbours_Å": {"Pu–O": 2.0, "Sc–O": 2.11, "Ca–O": 2.4}, "neighbours": {"Ca": "6 O at 2.40 Å [CaO₆ octahedron]", "Sc": "6 O at 2.11 Å [ScO₆ octahedron, angles 77 to 97°]", "Pu": "6 O at 2.00 Å [PuO₆ octahedron, angles 82 to 94°]", "O": "1 Pu at 2.00 Å, 1 Sc at 2.11 Å and 1 Ca at 2.40 Å"}, "shortest_distances_of_other_pairs_Å": {"Sc–Pu": 3.16, "Ca–Sc": 3.98, "Ca–Pu": 3.98}, "lowest_mixture_of_other_formulas": [{"formula": "Ca2Pu2O7", "space_group": "P-1", "share_of_atoms": 0.611, "formation_energy_eV_per_atom": -3.259, "structure_is_by_analogy": true}, {"formula": "Sc2O3", "space_group": "Ia-3", "share_of_atoms": 0.278, "formation_energy_eV_per_atom": -3.946, "structure_is_from": "the Materials Project"}, {"formula": "O2", "share_of_atoms": 0.111}], "energy_above_that_mixture_meV_per_atom": 84}, "structure": {"cell": {"a": 5.476, "c": 9.693}, "sites": [["Ca", "2b", 0, 0, 0], ["Sc", "2c", "1/3", "2/3", 0.25], ["Pu", "2d", "2/3", "1/3", 0.25], ["O", "12i", 0.0152, 0.3688, 0.64]], "relaxed_in": "r²SCAN+U (U = 1 eV on Pu)", "before_relaxation": {"source": "a calculated one from the Alexandria database", "space_group": "P-31c", "cell": {"a": 5.517, "c": 9.853}, "sites": [["Ca", "2b", 0, 0, 0], ["Sc", "2c", "1/3", "2/3", 0.25], ["Pu", "2d", "2/3", "1/3", 0.25], ["O", "12i", 0.0151, 0.3688, 0.6408]]}}, "notes_on_the_results": {"notes": ["The lowest orders that were compared lie within 1 meV per magnetic atom of each other, so in this method the crystal would order only below about 10 K, if at all, unless other pairs of spins couple more strongly.", "Through its 6 O, Ca shares corners with 6 Sc and 6 Pu. Through its 6 O, Sc shares edges with 3 Pu, and corners with 6 Ca. Through its 6 O, Pu shares edges with 3 Sc, and corners with 6 Ca.", "The magnetic order is undecided, since the lowest states are too close to rank with confidence.", "The gap depends on the order: in r²SCAN+U and on the same k-points, another state, with opposed spins and no net moment, has a gap that is 0.09 eV wider.", "Occupations of the f shells' natural orbitals, out of 1 for each spin, with U = 1 eV on Pu: Pu, majority 0.99, 0.51 × 3, 0.22 × 2, 0.21 and minority 0.38, 0.35 × 2, 0.19 × 3, 0.01. These 5f orbitals are found without spin–orbit coupling, which would mix them, so the real states are combinations of them.", "The electrons with a U may settle in several states, and this is the lowest that a search found in this cell.", "The band gap is direct, at Γ. Both edges of the gap belong to the majority spin. The conduction bands are as low at M, to within 0.01 eV."]}, "run_times": {"relaxation_and_ground_state": ["The learned potential PET-OMat, first guess at the structure, which DFT may not use (18 atoms): 10 s on 4 vCPUs (AMD EPYC).", "r²SCAN+U single point, 8 runs: from 13 s (18 atoms, 32 k-points, light settings) to 66 s (36 atoms, 16 k-points, spin-polarised, light settings) on 4 vCPUs (Intel Xeon), summing to 4.4 min.", "r²SCAN+U single point, 6 runs (spin-polarised): from 15 s (36 atoms, 16 k-points, light settings) to 51 s (18 atoms, 196 k-points) on 16 vCPUs, summing to 3.1 min.", "r²SCAN+U search for the lowest filling of the orbitals, 2 runs (18 atoms, 12 k-points, spin-polarised, light settings): 21 s to 2.5 min each on 4 vCPUs (Intel Xeon).", "r²SCAN+U relaxation (18 atoms, 48 k-points, spin-polarised, 4 steps): 46 s on 16 vCPUs (Intel Xeon).", "r²SCAN+U single point with band energies, 2 runs (18 atoms, 196 k-points, spin-polarised): 25 s (bands at 9 k-points) and 37 s (bands at 52 k-points) on 16 vCPUs (Intel Xeon).", "r²SCAN+U single point with band energies (18 atoms, 32 k-points, bands at 10 k-points, spin-polarised): 42 s on 4 vCPUs (Intel Xeon).", "r²SCAN+U+SOC single point with band energies, 2 runs (18 atoms, 32 k-points): 77 s (bands at 10 k-points) and 4.2 min (with a search for the band edges over many further k-points) on 16 vCPUs (Intel Xeon).", "Together these used 3.3 vCPU-hours."]}}